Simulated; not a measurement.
{"formula": "Hf4AlGeC2", "space_group": "P-6m2", "property": "electric field gradients and quadrupole couplings", "method": {"name": "r²SCAN", "program": "dft", "known_error": "In our tests on 74 crystals, 83 quadrupole couplings of various elements lay typically 10% from the measured ones, and within 25% four times in five, though small ones can be far off."}, "notes": ["The gradients are for atoms at rest. Vzz is the tensor's principal value of largest size. A coupling is the size of eQVzz/h, for the isotope's tabulated quadrupole moment Q (Stone, IAEA, INDC(NDS)-0833, 2021). A site's number counts its element's sites in the structure's order.", "Spin–orbit coupling is left out, which can move the gradients at and beside Hf. In our tests it moved some heavy elements' by next to nothing, and Bi's in Bi₂Se₃ by over half."], "caution": "Some of these results are doubtful; see the notes after them.", "structure": {"cell": {"a": 3.279, "c": 13.901}, "sites": [["Hf", "2g", 0, 0, 0.3459], ["Hf", "2h", "1/3", "2/3", 0.1664], ["Al", "1a", 0, 0, 0], ["Ge", "1d", "1/3", "2/3", 0.5], ["C", "2i", "2/3", "1/3", 0.2569]], "relaxed_in": "r²SCAN", "starting_structure": "a calculated one from the Open Quantum Materials Database"}, "values": {"sites": {"Hf1": {"Vzz_1e21_V_per_m2": 5.13, "asymmetry": 0.0, "isotope": "177Hf", "quadrupole_coupling_size_MHz": 418, "highest_NQR_line_MHz": 89.5}, "Hf2": {"Vzz_1e21_V_per_m2": 8.73, "asymmetry": 0.0, "isotope": "177Hf", "quadrupole_coupling_size_MHz": 711, "highest_NQR_line_MHz": 152}, "Al": {"Vzz_1e21_V_per_m2": -5.06, "asymmetry": 0.0, "Vzz_axis": "along c", "isotope": "27Al", "quadrupole_coupling_size_MHz": 17.9, "highest_NQR_line_MHz": 5.38}, "Ge": {"Vzz_1e21_V_per_m2": -20.9, "asymmetry": 0.0, "isotope": "73Ge", "quadrupole_coupling_size_MHz": 98.9, "highest_NQR_line_MHz": 16.5}, "C": {"Vzz_1e21_V_per_m2": 0.23, "asymmetry": 0.0}}}, "ground_state": {"method": "r²SCAN", "program": "dft", "energy_above_hull_meV_per_atom": 55, "magnetic_order": "none"}, "notes_on_the_results": {"notes": ["By Löwdin's projections, Al's p orbital along the axis of Vzz holds 1.04 electrons, and the two across it 0.65 each on average. These counts move charge from anions to cations, so they compare only between sites with like neighbours, and to about 0.03 electron. In our tests such counts followed large changes of a gradient, but not always those of about 10%.", "At Hf1, Hf2, Ge and C, a coarser mesh of k-points may change the gradient by up to a quarter, or by 0.04 × 10²¹ V/m² where it is small."]}, "run_times": {"this_property": ["r²SCAN single point with electric field gradients (8 atoms, 3,750 k-points): 21 s on 16 vCPUs (AMD EPYC).", "r²SCAN single point with electric field gradients (8 atoms, 1,805 k-points): 57 s on 4 vCPUs (AMD EPYC).", "r²SCAN single point (8 atoms, 900 k-points): 52 s on 4 vCPUs (AMD EPYC).", "Together these used 13 vCPU-minutes."]}}